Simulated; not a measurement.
{"step": "SiF4* → SiF3* + F*", "face": "Ir(111)", "about": "Part of a network of reactions for the thermal atomic layer deposition of Ir on itself. The slab was cut from the crystal at rev-vdW-DF2's lattice (a = 3.859 Å), and is 11.1 Å thick, with its lowest 67% of atoms held. In rev-vdW-DF2's tests of this slab with Cl, CO and an adatom, a finer k-mesh than the energies' moved an energy of adsorption by up to 0.02 eV (1.0%), a wider cell (where the site was the same) by 0.05 eV (2.3%), and more held layers by 0.06 eV (2.9%), where the percentages are of those energies' mean size.", "method": "Plane-wave PAW DFT in our DFT code. rev-vdW-DF2 made the structures and vibrations, from starts that learned potentials proposed, and r²SCAN+rVV10, optB88-vdW and RPBE are single points on those structures. optB88-vdW is close kin to rev-vdW-DF2, so their agreement shows little, and RPBE has no dispersion, so it binds large fragments too weakly. A star marks what is adsorbed. Each fragment is alone in its cell on a clean face, where a film that grows is crowded and rough. Energies are electronic, with no zero-point energy unless they say so. The slab is Ir96, with its lowest 64 atoms held, in a cell of 1.03 nm² by 30 Å, with a dipole correction. Its k-mesh is 2×2 shifted for structures and 3×3 shifted for energies, which are extrapolated from a Gaussian smearing of 0.2 eV. Each energy had a search for lower electronic states. rev-vdW-DF2's also tested for a magnet, and the other methods have spin only where it found one. Wavenumbers are with the slab held still, so by the reduced mass the stretch of a bond to one of its atoms is too low, by up to about half where that atom is much the lighter. Reactants and products are each at their lowest found, and apart, from runs that aren't among those timed here. For a metal complex that any cycle doses, a whole silane, H2, O2, O3 and N2O, that is only among the forms in which it lands from the gas. Free molecules and solids were relaxed in rev-vdW-DF2 too, in cells and meshes of their own, and each method has one cutoff for them and the slab. Atoms count as bonded within 1.22 times the sum of their covalent radii plus 0.1 Å, and hollows of different stacking aren't told apart.", "search": "The learned potential PET-MAD began 18 scans and 40 guesses with the bonds half made, and refined the lowest. Another learned potential climbed from 32 copies of the lowest tops. DFT tried 2 of the lowest paths, and a lower one may exist. Moves between sites and conformers are taken to be faster than the step. One calculator jumped between all these structures, which is the likely cause of any warning on its trajectory's energy.", "known_errors": ["Against 15 barriers of small molecules on Ru, Rh, Ir and NiAl, derived from measurements (three are those of functionals that match molecular beams, one of them RPBE), the mean absolute error was 0.41 eV (46% of the mean size) in rev-vdW-DF2, 0.50 (55%) in r²SCAN+rVV10, 0.35 (39%) in optB88-vdW and 0.16 (18%) in RPBE. On average rev-vdW-DF2 put the 7 from the gas 0.56 eV (77%) too low, the 5 splittings on the surface 0.29 eV (31%) too low and the 3 recombinations 0.28 eV (22%) too high. In rev-vdW-DF2, 29 differences between them of over 0.2 eV (0.87 on average) were 58% off, and 86% had the right sign. So rev-vdW-DF2 missed our pass mark (0.2 eV and 25%, with differences under 50% off and 85% right in sign). RPBE met it. Trends between faces are barely tested. No measured case had a halogen, a precursor or a large ligand, or was on Mo or a silicide.", "A random 162 steps were searched again on PET-MAD alone, about three times as hard and from another seed. In rev-vdW-DF2 its top was over 0.1 eV lower (about 14% of a typical barrier) in 24, and that much higher in 11. Only 10 of the lower ones were converged saddles that lead to the products, and those were at most 0.5 eV lower.", "As a test of the program alone, VASP made r²SCAN+rVV10 single points on the same structures for 1099 steps of smaller fragments without spin. Its barriers differed from our DFT code's by a mean 0.004 eV (0.6% of their mean size), and by at most 0.03."], "outcome": "The top is a saddle that was converged on DFT's forces, with a negative curvature along its mode. DFT relaxations from its two sides gave the structures before and after it. Those could stop at 0.05 eV/Å, so either may be a shelf and no true minimum.", "top_above_the_reactants_eV": {"rev-vdW-DF2": 0.98, "r²SCAN+rVV10": 0.89, "optB88-vdW": 1.0, "RPBE": 1.38, "range": "0.49 eV, 46% of their mean size (0.11 eV without RPBE)"}, "top_above_the_free_molecule_eV": {"rev-vdW-DF2": 0.77, "r²SCAN+rVV10": 0.55, "optB88-vdW": 0.7, "RPBE": 1.5, "range": "0.95 eV, 108% of their mean size (0.22 eV without RPBE)", "signs": "agree"}, "reaction_energy_eV": {"rev-vdW-DF2": 0.48, "r²SCAN+rVV10": 0.39, "optB88-vdW": 0.51, "RPBE": 0.77, "range": "0.38 eV, 71% of their mean size (0.12 eV without RPBE)", "signs": "agree"}, "rates": {"about": "By transition-state theory, at kT/h over the highest in free energy of the top and the two sides, with no tunnelling, diffusion or count of equivalent paths. Where two fragments meet, a constant is per site, and is to be multiplied by both coverages. The adsorbate's atoms vibrate harmonically on a rigid slab, with imaginary modes and those under 50 cm⁻¹ raised to that, which understates the entropy of what is loosely bound.", "°C": [200, 300, 400], "forward": {"rev-vdW-DF2_zero_point_change_to_the_top_eV": -0.03, "rev-vdW-DF2_prefactor_over_the_top_at_300_°C_per_s": "4.5e+11", "log10_rate_constant_per_s": {"rev-vdW-DF2": [1.5, 3.3, 4.6], "r²SCAN+rVV10": [2.5, 4.1, 5.3], "optB88-vdW": [1.3, 3.1, 4.4], "RPBE": [-2.7, -0.2, 1.6], "range": [5.2, 4.3, 3.7], "range_without_RPBE": [1.2, 1.0, 0.9]}}, "backward": {"rev-vdW-DF2_zero_point_change_to_the_top_eV": 0.01, "rev-vdW-DF2_prefactor_over_the_top_at_300_°C_per_s": "1.9e+12", "log10_rate_constant_per_s": {"rev-vdW-DF2": [6.9, 7.8, 8.5], "r²SCAN+rVV10": [6.9, 7.8, 8.5], "optB88-vdW": [7.0, 7.9, 8.5], "RPBE": [5.8, 6.9, 7.7], "range": [1.2, 1.0, 0.8], "range_without_RPBE": [0.1, 0.1, 0.0]}}, "from_the_gas": {"about": "Of an ideal gas that is trapped at every collision, and then either leaves or takes this step, on 15 sites a nm².", "collisions_per_site_and_s_at_10_Pa": [7900.0, 7200.0, 6600.0], "log10_chance_per_collision": {"rev-vdW-DF2": [-11.5, -9.9, -8.8], "r²SCAN+rVV10": [-9.2, -8.0, -7.2], "optB88-vdW": [-10.8, -9.3, -8.3], "RPBE": [-19.3, -16.4, -14.3], "range": [10.1, 8.4, 7.1], "range_without_RPBE": [2.3, 1.9, 1.6]}}}, "in_rev-vdW-DF2": {"apart": {"SiF4*": "no bond to the slab", "F*": "F to 1 Ir", "SiF3*": "Si to 1 Ir"}, "along_the_path": {"before": {"eV_against_the_top_on_the_structures_mesh": -0.99, "parting_Si2–F3_Å": 1.57, "bonded": "no bond to the slab"}, "top": {"eV_against_the_top_on_the_structures_mesh": 0.0, "parting_Si2–F3_Å": 1.7, "bonded": "Si to 1 Ir; F to 1 Ir"}, "after": {"eV_against_the_top_on_the_structures_mesh": -0.43, "parting_Si2–F3_Å": 3.03, "bonded": "Si to 1 Ir; F to 1 Ir"}}, "at_the_top": {"bonds_to_the_slab_Å": {"Si2–Ir(s)": [2.79], "F3–Ir(s)": [2.28]}, "own_bonds_Å": {"F1–Si2": 1.63, "Si2–F3": 1.7, "Si2–F4": 1.6, "Si2–F5": 1.6}, "bader_charge_e": -0.27, "bader_charges_e": {"F1": -0.84, "Si2": 3.06, "F3": -0.81, "F4": -0.85, "F5": -0.83}, "work_function_eV": {"clean": 5.75, "with_it": 6.43}, "d_band_centre_of_the_bonded_atoms_when_clean_eV": -2.13, "largest_move_of_a_slab_atom_Å": 0.07, "wavenumbers_cm-1": "116i 25 42 58 75 130 221 305 316 343 431 548 772 814 908", "structure_Å": "F1 0.00 0.00 2.71; Si2 -0.65 -1.49 2.75; F3 -1.70 -2.74 2.25; F4 0.62 -2.41 3.09; F5 -1.54 -1.24 4.06; Ir(s) -0.50 -0.77 0.07; Ir(s) -1.86 -3.13 0.01"}}, "notes": ["SiF4* is taken as it lands from the gas, with no full bond from its Si to the slab. A form with one may be much lower, and may be the one in which it lands on another face.", "In RPBE the reactant lies above the free molecule at this structure, so that method's rates here mean little."], "run_times": ["a search for a fragment's poses with the learned potential PET-MAD (101 atoms): 418 s on 16 vCPUs (AMD EPYC).", "a search for a step's saddles with the learned potential PET-MAD (101 atoms): 1,521 s on 16 vCPUs (AMD EPYC).", "rev-vdW-DF2 search for a saddle and its ends in our DFT code, with the learned potential PET-MAD choosing the steps (101 atoms): 1,933 s on 16 vCPUs (AMD EPYC).", "rev-vdW-DF2 relaxation of a slab in our DFT code (96 atoms): 58 s on 16 vCPUs (AMD EPYC).", "rev-vdW-DF2 single point on a slab in our DFT code, with a search for lower electronic states, 3 runs (96 to 101 atoms): 37 to 573 s each on 16 vCPUs (AMD EPYC).", "r²SCAN+rVV10 single point on a slab in our DFT code, with a search for lower electronic states, 2 runs (96 to 101 atoms): 276 to 362 s each on 16 vCPUs (AMD EPYC).", "optB88-vdW single point on a slab in our DFT code, with a search for lower electronic states, 2 runs (96 to 101 atoms): 70 to 473 s each on 16 vCPUs (AMD EPYC, Intel Xeon).", "RPBE single point on a slab in our DFT code, with a search for lower electronic states, 2 runs (96 to 101 atoms): 52 to 69 s each on 16 vCPUs (AMD EPYC).", "searches for saddles and their ends with a learned potential, and not DFT (101 atoms): 14 s on one shared H100.", "rev-vdW-DF2 force constants of an adsorbate by finite differences in our DFT code (101 atoms): 977 s on 16 vCPUs (AMD EPYC)."]}